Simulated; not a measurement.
{"step": "HI* + O* → OH* + I*", "face": "Co(0001)", "about": "Part of a network of reactions for the thermal atomic layer deposition of Co on itself. The slab was cut from the crystal at rev-vdW-DF2's lattice (a = 2.478, c = 4.003 Å), and is 6.0 Å thick, with its lowest 50% of atoms held. It's a magnet in rev-vdW-DF2, with up to 1.7 μB on an atom, and the learned potentials that proposed its structures take no spin. In rev-vdW-DF2's tests of this slab with Cl, CO and an adatom, a finer k-mesh than the energies' moved an energy of adsorption by up to 0.02 eV (1.2%), a wider cell (where the site was the same) by 0.01 eV (0.7%), and more held layers by 0.02 eV (0.9%), where the percentages are of those energies' mean size. r²SCAN+rVV10 makes the clean slab a stronger magnet than rev-vdW-DF2 does (1.80 μB an atom against 1.67), and can stand apart on it: counted from CH₄ and H₂, it puts a C atom 0.67 eV higher, against at most 0.13 on the pure metals without spin.", "method": "Plane-wave PAW DFT in our DFT code. rev-vdW-DF2 made the structures and vibrations, from starts that learned potentials proposed, and r²SCAN+rVV10, optB88-vdW and RPBE are single points on those structures. optB88-vdW is close kin to rev-vdW-DF2, so their agreement shows little, and RPBE has no dispersion, so it binds large fragments too weakly. A star marks what is adsorbed. Each fragment is alone in its cell on a clean face, where a film that grows is crowded and rough. Energies are electronic, with no zero-point energy unless they say so. The slab is Co64, with its lowest 32 atoms held, in a cell of 0.85 nm² by 22.5 Å, with a dipole correction. Its k-mesh is 2×2 shifted for structures and 3×3 shifted for energies, which are extrapolated from a Gaussian smearing of 0.2 eV. Each energy had a search for lower electronic states. rev-vdW-DF2's also tested for a magnet, and the other methods have spin only where it found one. Wavenumbers are with the slab held still, so by the reduced mass the stretch of a bond to one of its atoms is too low, by up to about half where that atom is much the lighter. Reactants and products are each at their lowest found, and apart, from runs that aren't among those timed here. Atoms count as bonded within 1.22 times the sum of their covalent radii plus 0.1 Å, and hollows of different stacking aren't told apart.", "search": "The learned potential PET-MAD began 18 scans and 40 guesses with the bonds half made, and refined the lowest, which it also tried at 24 other places. Another learned potential climbed from 32 copies of the lowest tops. DFT tried 2 of the lowest paths, and a lower one may exist. Moves between sites and conformers are taken to be faster than the step. One calculator jumped between all these structures, which is the likely cause of any warning on its trajectory's energy.", "known_errors": ["Against 15 barriers of small molecules on Ru, Rh, Ir and NiAl, derived from measurements (three are those of functionals that match molecular beams, one of them RPBE), the mean absolute error was 0.41 eV (46% of the mean size) in rev-vdW-DF2, 0.50 (55%) in r²SCAN+rVV10, 0.35 (39%) in optB88-vdW and 0.16 (18%) in RPBE. On average rev-vdW-DF2 put the 7 from the gas 0.56 eV (77%) too low, the 5 splittings on the surface 0.29 eV (31%) too low and the 3 recombinations 0.28 eV (22%) too high. In rev-vdW-DF2, 29 differences between them of over 0.2 eV (0.87 on average) were 58% off, and 86% had the right sign. So rev-vdW-DF2 missed our pass mark (0.2 eV and 25%, with differences under 50% off and 85% right in sign). RPBE met it. Trends between faces are barely tested. No measured case had a halogen, a precursor or a large ligand, or was on Mo or a silicide.", "A random 162 steps were searched again on PET-MAD alone, about three times as hard and from another seed. In rev-vdW-DF2 its top was over 0.1 eV lower (about 14% of a typical barrier) in 24, and that much higher in 11. Only 10 of the lower ones were converged saddles that lead to the products, and those were at most 0.5 eV lower.", "As a test of the program alone, VASP made r²SCAN+rVV10 single points on the same structures for 1099 steps of smaller fragments without spin. Its barriers differed from our DFT code's by a mean 0.004 eV (0.6% of their mean size), and by at most 0.03."], "outcome": "On the lowest proposed path DFT found no saddle, and its start relaxed straight to the products. The top is no stationary point: DFT relaxed it with its reacting coordinates held where PET-MAD's path was highest, and with springs on any other bond within the adsorbate that was about to part.", "top_above_the_reactants_eV": {"rev-vdW-DF2": 0.03, "r²SCAN+rVV10": -0.03, "optB88-vdW": 0.03, "RPBE": 0.08, "range": "0.11 eV, of values near zero (0.06 eV without RPBE)"}, "reaction_energy_eV": {"rev-vdW-DF2": -1.77, "r²SCAN+rVV10": -2.15, "optB88-vdW": -1.76, "RPBE": -1.75, "range": "0.40 eV, 22% of their mean size (0.39 eV without RPBE)", "signs": "agree"}, "rates": {"about": "By transition-state theory, at kT/h over the highest in free energy of the top and the two sides, with no tunnelling, diffusion or count of equivalent paths. Where two fragments meet, a constant is per site, and is to be multiplied by both coverages. The adsorbate's atoms vibrate harmonically on a rigid slab, with imaginary modes and those under 50 cm⁻¹ raised to that, which understates the entropy of what is loosely bound.", "°C": [200, 300, 400], "forward": {"rev-vdW-DF2_zero_point_change_to_the_top_eV": -0.03, "rev-vdW-DF2_prefactor_over_the_top_at_300_°C_per_s": "4.1e+12", "log10_rate_constant_per_s": {"rev-vdW-DF2": [12.6, 12.6, 12.6], "r²SCAN+rVV10": [13.0, 13.1, 13.1], "optB88-vdW": [12.6, 12.6, 12.6], "RPBE": [12.0, 12.1, 12.2], "range": [1.0, 1.0, 0.9], "range_without_RPBE": [0.4, 0.5, 0.5]}}, "backward": {"rev-vdW-DF2_zero_point_change_to_the_top_eV": -0.15, "rev-vdW-DF2_prefactor_over_the_top_at_300_°C_per_s": "7.4e+12", "log10_rate_constant_per_s": {"rev-vdW-DF2": [-4.7, -1.6, 0.6], "r²SCAN+rVV10": [-8.4, -4.5, -1.8], "optB88-vdW": [-4.6, -1.5, 0.7], "RPBE": [-5.0, -1.9, 0.4], "range": [3.8, 3.0, 2.5], "range_without_RPBE": [3.8, 3.0, 2.5]}}}, "in_rev-vdW-DF2": {"apart": {"HI*": "I to 2 Co", "O*": "O to 3 Co", "I*": "I to 3 Co", "OH*": "O to 3 Co"}, "along_the_path": {"top": {"eV_against_the_top_on_the_structures_mesh": 0.0, "parting_I1–H2_Å": 1.72, "forming_H2–O3_Å": 1.82, "bonded": "I to 2 Co; O to 3 Co"}, "after": {"eV_against_the_top_on_the_structures_mesh": -1.69, "parting_I1–H2_Å": 3.86, "forming_H2–O3_Å": 0.97, "bonded": "I to 3 Co; O to 3 Co"}}, "at_the_top": {"bonds_to_the_slab_Å": {"I1–Co(s)": [2.72, 2.74], "O3–Co(s)": [1.87, 1.89, 1.91]}, "own_bonds_Å": {"I1–H2": 1.72}, "bader_charge_e": -0.84, "bader_charges_e": {"I1": 0.04, "H2": 0.1, "O3": -0.99}, "work_function_eV": {"clean": 5.21, "with_it": 4.62}, "d_band_centre_of_the_bonded_atoms_when_clean_eV": -1.39, "moment_of_the_cell_μB": {"clean": 106.89, "with_it": 106.6}, "largest_move_of_a_slab_atom_Å": 0.12, "wavenumbers_cm-1": "430i 33 67 78 317 357 492 497 1479", "structure_Å": "I1 0.00 0.00 2.47; H2 -1.12 1.31 2.50; O3 -1.85 2.45 1.28; Co(s) -0.63 -1.13 0.05; Co(s) 0.67 0.99 0.03; Co(s) -3.15 3.18 0.12; Co(s) -1.93 1.01 0.02; Co(s) -0.60 3.19 0.08"}}, "notes": ["In r²SCAN+rVV10 the top lies below the reactants or the products, so the barrier is only the rise to the higher of those."], "run_times": ["a search for a fragment's poses with the learned potential PET-MAD (66 atoms): 238 s on 16 vCPUs (Intel Xeon).", "a search for a step's saddles with the learned potential PET-MAD (67 atoms): 879 s on 16 vCPUs (Intel Xeon).", "rev-vdW-DF2 search for a saddle and its ends in our DFT code, with the learned potential PET-MAD choosing the steps, 2 runs (67 atoms): 1,185 to 1,485 s each on 16 vCPUs (AMD EPYC, Intel Xeon).", "rev-vdW-DF2 relaxation of a slab in our DFT code (64 atoms): 82 s on 16 vCPUs (Intel Xeon).", "rev-vdW-DF2 single point on a slab in our DFT code, with a search for lower electronic states, 3 runs (64 to 67 atoms): 138 to 500 s each on 16 vCPUs (Intel Xeon).", "r²SCAN+rVV10 single point on a slab in our DFT code, with a search for lower electronic states, 2 runs (64 to 67 atoms): 241 to 888 s each on 16 vCPUs (AMD EPYC, Intel Xeon).", "optB88-vdW single point on a slab in our DFT code, with a search for lower electronic states, 2 runs (64 to 67 atoms): 277 to 665 s each on 16 vCPUs (Intel Xeon).", "RPBE single point on a slab in our DFT code, with a search for lower electronic states, 2 runs (64 to 67 atoms): 124 to 381 s each on 16 vCPUs (AMD EPYC, Intel Xeon).", "searches for saddles and their ends with a learned potential, and not DFT (67 atoms): 45 s on one shared H100.", "rev-vdW-DF2 force constants of an adsorbate by finite differences in our DFT code (67 atoms): 1,198 s on 16 vCPUs (Intel Xeon)."]}